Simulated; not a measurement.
{"formula": "NaPb2BiBr8", "space_group": "P2/m", "property": "band gap", "method": {"name": "HSE06, without phonons or spin–orbit coupling, but for the values that name the coupling", "program": "dft", "known_error": "In our tests on ten halides of Tl or Pb, HSE06 without spin–orbit coupling missed the measured gap by 0.3 eV on average, either way."}, "notes": ["The change that spin–orbit coupling makes to the gap is from HSE06 made self-consistent with it.", "In our tests on five halides of Tl or Pb, HSE06's gap with the coupling was 0.4 to 1.0 eV narrower than the measured one.", "Coordinates of k are in the reciprocal axes of the conventional cell."], "values": {"band_gap_eV": 3.18, "gap_type": "indirect", "valence_top_at": "zone-boundary point k = (0, 0.5, 0)", "conduction_bottom_at": "zone-boundary point k = (0, 0, 0.5)", "least_direct_gap_eV": 3.4, "least_direct_gap_at": "zone-boundary point k = (0.5, 0, 0)", "band_gap_with_spin_orbit_eV": 2.19, "least_direct_gap_with_spin_orbit_eV": 2.41}, "structure": {"cell": {"a": 6.696, "b": 8.734, "c": 7.057, "beta": 90.4}, "sites": [["Na", "1a", 0, 0, 0], ["Pb", "2l", 0.5, 0.2427, 0.5], ["Bi", "1b", 0, 0.5, 0], ["Br", "2m", 0.2481, 0, 0.6552], ["Br", "2n", 0.2292, 0.5, 0.6583], ["Br", "4o", 0.2458, 0.2565, 0.1428]], "relaxed_in": "r²SCAN+rVV10", "starting_structure": "a calculated one from the Alexandria database"}, "ground_state": {"method": "r²SCAN+rVV10", "program": "dft", "energy_above_hull_meV_per_atom": 37, "band_gap_eV": 2.82, "band_gap_with_spin_orbit_eV": 1.87, "magnetic_order": "none"}, "run_times": {"this_property": ["HSE06 single point with band energies, 2 runs (12 atoms): 19 s (12 k-points, bands at 3 k-points) and 28 s (24 k-points, bands at 7 k-points) on 16 vCPUs (Intel Xeon).", "HSE06+SOC single point with band energies (12 atoms, 12 k-points, bands at 3 k-points): 74 s on 16 vCPUs (Intel Xeon).", "Together these used 32 vCPU-minutes."]}}